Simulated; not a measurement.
{"formula": "CrO(PO4)", "space_group": "Pnma", "property": "magnetic ordering temperature, exchange couplings and magnons", "method": {"name": "r²SCAN+U (U = 1 eV on Cr) fit to collinear orders' energies, with a classical Monte Carlo", "program": "The DFT code and UppASD 6.0.2", "known_error": "On oxides and fluorides with a U it was mostly too low, and came within a quarter of the measured ordering temperature for 7 of 9 in our first test but only 1 of 11 in a second, where it gave 0.1 to 2 times the measured one, and it was far too high for a ferromagnetic iodide."}, "notes": ["The couplings are from the energies of collinear orders, with the relaxed crystal held. 15 runs were made, in cells of up to 56 atoms. The k-meshes have 16 to 36 points.", "The magnons are from linear spin-wave theory without anisotropy.", "The Curie–Weiss temperature is much rougher than an ordering temperature, and can have the wrong sign where couplings compete.", "A coupling's neighbours are the number of such pairs that an atom of its first site has, on average.", "With the same couplings, quantum spins S would have mean-field and Curie–Weiss temperatures (S + 1)/S times as large as these classical ones.", "With a U the couplings and magnons may still be too strong. Classical spins order too low, which can hide that in the temperature.", "The remaining notes are on the crystal's structure and ground state.", "In our tests on oxides, the gap in r²SCAN with a U missed measured ones by 0.5 eV on average, and was about as often too wide as too narrow.", "r²SCAN+U can choose the wrong magnetic order, or give one to a crystal that really has none."], "caution": "The crystal's structure or ground state is in some doubt; see the notes after the results.", "values": {"neel_temperature_K": 15, "mean_field_temperature_K": 27, "curie_weiss_temperature_K": -16, "model_keeps_the_order": true, "magnon_bandwidth_meV": 14, "fastest_magnon_speed_km_per_s": 5.2, "slowest_magnon_speed_km_per_s": 3.0, "mean_spins_with_what_they_induce_μB": {"Cr": 1.0}, "chief_couplings": [{"pair": "Cr–Cr", "distance_Å": 4.0, "neighbours": 2, "spins": "opposed", "J_meV": 0.05}, {"pair": "Cr–Cr", "distance_Å": 4.73, "neighbours": 4, "spins": "parallel", "J_meV": 0.44}, {"pair": "Cr–Cr", "distance_Å": 5.17, "neighbours": 2, "spins": "opposed", "J_meV": -2.84}, {"pair": "Cr–Cr", "distance_Å": 5.91, "neighbours": 2, "spins": "opposed", "J_meV": 0.05}, {"pair": "Cr–Cr", "distance_Å": 6.0, "neighbours": 2, "spins": "parallel", "J_meV": -0.21}, {"pair": "Cr–Cr", "distance_Å": 6.48, "neighbours": 2, "spins": "opposed", "J_meV": -0.05}, {"pair": "Cr–Cr", "distance_Å": 7.06, "neighbours": 2, "spins": "parallel", "J_meV": 0.02}]}, "structure": {"cell": {"a": 7.92, "b": 6.003, "c": 7.062}, "sites": [["Cr", "4c", 0.1891, 0.25, 0.2089], ["P", "4c", 0.3804, 0.25, 0.6081], ["O", "4c", 0.0514, 0.25, 0.9927], ["O", "4c", 0.2329, 0.25, 0.4685], ["O", "4c", 0.3688, 0.25, 0.1273], ["O", "8d", 0.1325, 0.5485, 0.2422]], "relaxed_in": "r²SCAN+U (U = 1 eV on Cr)", "starting_structure": "a calculated one from the Alexandria database"}, "ground_state": {"method": "r²SCAN+U", "program": "dft", "energy_above_hull_meV_per_atom": 32, "magnetic_order": "antiferromagnetic"}, "notes_on_the_results": {"notes": ["They are fitted to E = −Σ J e·e over pairs of unit vectors, so a positive J favours parallel spins. There are 7 couplings, out to 7.1 Å, which take in those of longer bonds. The fit misses the energies by 0.01 meV per spin, where those energies span 7.4 meV per spin.", "All of one atom's couplings add up to: Cr +6.96 meV. In such a sum each counts as positive where it favours this order. In the model, parallel spins lie 5.6 meV per spin above this order, with the structure held.", "In the model this order is stable against every small turn, so no spiral, canting or other order lies lower.", "The remaining notes are on the crystal's structure and ground state.", "Another structure of this formula, one from the Materials Project in space group P4/n, lies 6 meV per atom below the crystal."]}, "run_times": {"this_property": ["r²SCAN+U single point, 3 runs (28 atoms, 36 k-points, spin-polarised): 26 to 37 s each on 4 vCPUs (AMD EPYC), summing to 97 s.", "r²SCAN+U single point, 12 runs (spin-polarised): from 11 s (28 atoms, 36 k-points) to 29 s (56 atoms, 18 k-points) on 16 vCPUs, summing to 4.5 min.", "UppASD, classical Heisenberg Monte Carlo temperature scan with the model's ground state and spin waves (4 spins and 32 couplings per cell, supercells of some thousands of spins): 17 s on 16 vCPUs (Intel Xeon).", "Together these used 82 vCPU-minutes."]}}